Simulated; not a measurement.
{"formula": "Zr2Zn15Al2", "space_group": "R-3m", "property": "Bader charges", "method": {"name": "r²SCAN, with Bader's analysis of the density", "program": "our DFT code", "known_error": "In our tests on over 100 crystals, our DFT code's and VASP's mean charges of an element differed by 0.01 e in the median, and by about 0.3 e at most, in perchlorates, where our DFT code's match a calculation with all the electrons."}, "notes": ["Sites are numbered by element in the order of the structure's list, and are given only where an element's atoms differ by 0.05 e or more.", "A Bader charge is not an oxidation state: in a salt it's usually smaller, and in an alloy it also counts how the atoms share the space.", "Our own script averages the atoms' charges, and gives any maximum of the density on a bond between two like atoms of a non-metal or metalloid to those atoms.", "Electrons between the atoms, as in an electride, count as an atom's unless the density has a maximum there."], "values": {"mean_charges_e": {"Zr": 1.4, "Zn": -0.25, "Al": 0.46}, "charges_of_unlike_sites_e": {"Zn1": -0.38, "Zn2": -0.19, "Zn3": -0.24}, "mean_basin_volumes_Å3": {"Zr": 16.8, "Zn": 14.8, "Al": 14.0}}, "structure": {"cell": {"a": 8.763, "c": 12.77}, "sites": [["Zr", "6c", 0, 0, 0.338], ["Zn", "9d", 0.5, 0, 0.5], ["Zn", "18f", 0.3065, 0, 0], ["Zn", "18h", 0.1603, 0.8397, 0.486], ["Al", "6c", 0, 0, 0.103]], "relaxed_in": "r²SCAN", "starting_structure": "a calculated one from the Alexandria database"}, "ground_state": {"method": "r²SCAN", "program": "our DFT code", "energy_above_hull_meV_per_atom": 43, "magnetic_order": "none"}, "run_times": {"this_property": ["Our DFT code, r²SCAN single point with Bader charges (19 atoms, 400 k-points): 24 s on 16 vCPUs (Intel Xeon)."]}}